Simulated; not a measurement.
{"title": "Cl* + H* → HCl(g), at two bonded surface atoms (In–Cl and N–H) on InN(10-10)", "sort": "recombinative desorption", "process": "epitaxy on InN from the vapour, or its doping, pretreatment or contamination", "equation": "Cl* + H* → HCl(g)", "surface": "InN(10-10): the unreconstructed m-plane. It is clean but for the reacting site. The site is two bonded surface atoms (In and N), of which the first bears Cl and the second H. In the equation, * marks a group on the surface.", "series": [{"series": "recombinative desorption, as the crystal changes (reaction: Cl* + H* → HCl(g); face: (10-10); cover of the other sites: none; site: two bonded surface atoms)", "what_changes": "the crystal", "here": "InN, at two bonded surface atoms (In–Cl and N–H)"}, {"series": "recombinative desorption, as the reaction changes (crystal: InN; face: (10-10); cover of the other sites: none; site: two bonded surface atoms)", "what_changes": "the reaction", "here": "Cl* + H* → HCl(g), at two bonded surface atoms (In–Cl and N–H)"}, {"series": "recombinative desorption, as the face changes (reaction: Cl* + H* → HCl(g); crystal: InN; cover of the other sites: none; at two bonded surface atoms (In–Cl and N–H))", "what_changes": "the face", "here": "(10-10)"}, {"series": "recombinative desorption, as the site changes (reaction: Cl* + H* → HCl(g); crystal: InN; face: (10-10); cover of the other sites: none)", "what_changes": "the site", "here": "at two bonded surface atoms (In–Cl and N–H)"}], "method": {"slab": "The slab has 6 atomic layers, and was built at the bulk's r²SCAN+rVV10 lattice constants. Its lowest two layers are held, as is the underside's ending of H. The top's reconstruction and cover were chosen, and weren't tested against others. For this record DFT relaxed all but the 48 held atoms of the slab's 114 (In₄₈N₄₈H₁₇Cl), in a periodic cell of 14.15 by 11.41 Å at 90° (1.61 nm²) that is 25 Å high.", "dft": "Plane-wave PAW DFT in our DFT code, with a cutoff of 510 eV (around which the plane waves fade out), a 2×2 mesh of k-points shifted from Γ by 0.5 and 0.5 of a step, Gaussian smearing of 0.02 eV and a dipole correction. Each gas is one molecule in a box, at the same cutoff. Structures were converged on r²SCAN+rVV10's own forces, to 0.03 eV/Å unless a doubt says otherwise, by our optimiser, in which a learned potential only chooses the next point. Each energy is then a single point with a search for lower electronic states, magnetic ones included. The values in HSE06-D3(BJ), rev-vdW-DF2 and RPBE are such single points on r²SCAN+rVV10's structures, and not those methods' own minima or saddles. RPBE has no dispersion term, so can put a state that dispersion binds, as it does a large adsorbed molecule, far too high.", "search": "Paths were searched with the potential PET-MAD (PET-MAD-S 1.6, learned from r²SCAN without spin), with D3(BJ) added. From 1 choice of reacting atoms it relaxed 80 poses with the bonds half made, tried to climb from 1 of them to saddles, and drove the bonds from 10 other starts, and found 10 paths, repeats included. One of the lowest paths was then tried in DFT. A lower path, or another reaction altogether, may exist.", "zero_point_terms": "They are harmonic, from the vibrations of 8 atoms at and around the reacting bonds, with all the others held. Each is for r²SCAN+rVV10's own states, and needn't suit a method whose value is between others.", "warnings": "The optimiser's points go through the program's interface for dynamics, which can warn of a trajectory's energy whenever the search jumps to an unrelated structure. A real change of electronic state at a given structure shows against its single point, and is then listed as a doubt."}, "known_errors": ["This sort of step missed our check against measurements. Against 6 measured barriers to the desorption of H₂ from Si, Ge and diamond, and of HCl and HBr from Ge, with zero-point terms added and the lowest of our mechanisms for each, r²SCAN+rVV10 was off by 0.33 eV on average (15% of their mean size), and too high in 4. On the same structures the error was 0.34 eV (15%) in HSE06-D3(BJ), 0.43 eV (19%) in rev-vdW-DF2, 0.49 eV (21%) in RPBE. Of 8 differences over 0.3 eV between those cases, r²SCAN+rVV10 had the right sign in 8, and was off by 0.63 eV (39%) on average. Most of the references rest on desorption peaks with an assumed prefactor, and are uncertain by about 15%. The largest misses, on diamond, are each for one mechanism. ", "In 94 random steps of this kind, a second search with two to four times the tries found a path more than 0.1 eV lower, or one with no barrier, in 6, where barriers averaged 1.0 eV. Six slower ones hadn't ended, and neither search can find a mechanism that wasn't among its routes.", "On our structures, mostly of non-metals, VASP's single points repeated 133 of r²SCAN+rVV10's barriers to 0.008 eV on average (1% of their mean size), and 159 reaction energies to 0.012 eV (1%). A finer k-mesh moved such values by under 0.01 eV on average (under 1%), and by 0.17 eV at most.", "Energies are electronic ones, extrapolated to no smearing, with no zero-point, thermal or entropy terms and no spin–orbit coupling. They hold for this slab and coverage, and the slab's size wasn't varied for this case."], "reacting_bonds": {"site_and_mechanism": "the two groups join and leave", "bonds_to_form": ["Cl114–H113"], "bonds_to_break": ["N6–H113"], "bonds_free_to_break_or_stay": ["In2–Cl114"]}, "outcome": "No saddle was found. The path rose to a shallow minimum 2.79 eV above its start. So as far as it was followed, the step needs only the rise to the products apart. The rest of the way to the gas wasn't calculated.", "values": [{"quantity": "rise with no saddle", "definition": "The energy of the products apart less that of the surface before the step. r²SCAN+rVV10 found no saddle on the way. The other methods didn't test for one.", "eV": {"r²SCAN+rVV10": 3.28, "HSE06-D3(BJ)": 3.4, "rev-vdW-DF2": 2.96, "RPBE": 2.67}, "agreement": "The slab's 3 methods with dispersion span 0.44 eV, or 13% of r²SCAN+rVV10's value.", "zero_point_term_to_add_eV": {"r²SCAN+rVV10": -0.16}}, {"quantity": "reaction energy", "definition": "The energy of the products apart less that of the surface before the step. It's negative where the step releases energy. The surface after is the lowest of 2 relaxed forms.", "eV": {"r²SCAN+rVV10": 3.28, "HSE06-D3(BJ)": 3.4, "rev-vdW-DF2": 2.96, "RPBE": 2.67}, "agreement": "The slab's 3 methods with dispersion agree on the sign, and span 0.44 eV, or 13% of r²SCAN+rVV10's value. RPBE, without dispersion, has the same sign as r²SCAN+rVV10.", "zero_point_term_to_add_eV": {"r²SCAN+rVV10": -0.16}}, {"quantity": "reaction energy before anything leaves", "definition": "The energy of the path's end less that of the surface before the step.", "eV": {"r²SCAN+rVV10": 2.79, "HSE06-D3(BJ)": 2.91, "rev-vdW-DF2": 2.57, "RPBE": 2.61}, "agreement": "The slab's 3 methods with dispersion agree on the sign, and span 0.34 eV, or 12% of r²SCAN+rVV10's value. RPBE, without dispersion, has the same sign as r²SCAN+rVV10.", "zero_point_term_to_add_eV": {"r²SCAN+rVV10": -0.11}}, {"quantity": "desorption energy of what leaves", "definition": "The energy of the products apart less that of the path's end. It includes the surface's relaxation afterwards, and no barrier to it was searched for.", "eV": {"r²SCAN+rVV10": 0.49, "HSE06-D3(BJ)": 0.48, "rev-vdW-DF2": 0.39, "RPBE": 0.06}, "agreement": "The slab's 3 methods with dispersion agree on the sign, and span 0.10 eV, or 20% of r²SCAN+rVV10's value. RPBE, without dispersion, has the same sign as r²SCAN+rVV10.", "zero_point_term_to_add_eV": {"r²SCAN+rVV10": -0.05}}], "states": {"about": "All of these are r²SCAN+rVV10's, unless a key names another method. An atom's number is its place in the cell, and a bonded neighbour is any atom within about 1.3 times the sum of the covalent radii, which at a saddle can be a mere contact. Energies count from the surface before the step, with any arriving gas far away. Stiff vibrations are the harmonic ones above 1300 cm⁻¹, of the atoms around the reacting bonds alone. A slab's gap and edges are those of the whole thin slab at its k-points, surface states and underside included, so they aren't the material's own. Those points omit Γ, so they can overstate even the slab's gap, and serve only to compare states. Where a molecule has no bound empty level, its LUMO is a state of its box. The dipole is the whole cell's, and is positive where its positive end is on top.", "in_order": [{"state": "the surface before the step", "is": "a minimum", "energy_eV": 0.0, "lengths_Å": {"Cl114–H113": 3.21, "N6–H113": 1.02, "In2–Cl114": 2.37}, "stiff_vibrations_per_cm": [3432], "bonded_neighbours_Å": {"In2": "N23 2.14, N22 2.14, N6 2.17, Cl114 2.37", "N6": "H113 1.02, In26 2.15, In27 2.15, In2 2.17", "H113": "N6 1.02", "Cl114": "In2 2.37"}, "bader_charges_e": {"In2": 1.61, "N6": -1.42, "H113": 0.36, "Cl114": -0.65}, "gap_eV": {"r²SCAN+rVV10": 1.18, "HSE06-D3(BJ)": 1.81}, "band_edges_from_the_vacuum_eV": {"r²SCAN+rVV10": {"highest_filled": -5.78, "lowest_empty": -4.61}, "HSE06-D3(BJ)": {"highest_filled": -6.14, "lowest_empty": -4.33}}, "dipole_e_Å": 0.16}, {"state": "the path's start", "is": "a minimum", "energy_eV": 0.0, "lengths_Å": {"Cl114–H113": 3.21, "N6–H113": 1.02, "In2–Cl114": 2.36}}, {"state": "the path's end", "is": "a minimum", "energy_eV": 2.79, "lengths_Å": {"Cl114–H113": 1.29, "N6–H113": 3.7, "In2–Cl114": 2.83}, "stiff_vibrations_per_cm": [2853], "bonded_neighbours_Å": {"In2": "N6 2.05, N22 2.13, N23 2.13, Cl114 2.83", "N6": "In2 2.05, In27 2.11, In26 2.11", "H113": "Cl114 1.29", "Cl114": "H113 1.29, In2 2.83"}, "bader_charges_e": {"In2": 1.48, "N6": -1.47, "H113": 0.3, "Cl114": -0.27}, "gap_eV": {"r²SCAN+rVV10": 1.2, "HSE06-D3(BJ)": 1.81}, "dipole_e_Å": 0.82}, {"state": "the surface after the step", "is": "a minimum", "bonded_neighbours_Å": {"In2": "N6 2.04, N23 2.12, N22 2.12", "N6": "In2 2.04, In27 2.11, In26 2.11"}, "bader_charges_e": {"In2": 1.42, "N6": -1.45}, "gap_eV": {"r²SCAN+rVV10": 1.18, "HSE06-D3(BJ)": 1.79}, "band_edges_from_the_vacuum_eV": {"r²SCAN+rVV10": {"highest_filled": -5.41, "lowest_empty": -4.24}, "HSE06-D3(BJ)": {"highest_filled": -5.73, "lowest_empty": -3.94}}, "dipole_e_Å": 0.52}, {"state": "the leaving gas", "is": "a molecule of HCl", "lengths_Å": {"Cl114–H113": 1.28}, "stiff_vibrations_per_cm": [2971], "bonded_neighbours_Å": {"H113": "Cl114 1.28", "Cl114": "H113 1.28"}, "bader_charges_e": {"H113": 0.29, "Cl114": -0.29}, "homo_lumo_gap_eV": {"r²SCAN+rVV10": 7.77, "HSE06-D3(BJ)": 8.29}}]}, "structures": {"about": "Positions in Å of the reacting groups and the atoms that hold them, with the vacuum along +z. The slab is periodic in its plane, so two bonded atoms may be printed a cell apart. The minima and saddles are r²SCAN+rVV10's.", "the path's start": "In2 5.31 2.80 14.83; N6 5.31 4.96 14.73; N22 3.56 2.14 13.78; N23 7.06 2.14 13.78; In26 3.49 5.66 13.82; In27 7.12 5.66 13.82; H113 5.31 5.23 15.72; Cl114 5.32 2.36 17.15", "the path's end": "In2 5.31 2.98 14.58; N6 5.31 5.01 14.86; N22 3.54 2.12 13.77; N23 7.07 2.12 13.77; In26 3.55 5.66 13.89; In27 7.06 5.66 13.89; H113 5.31 2.69 17.74; Cl114 5.30 1.61 17.05"}, "run_times": ["relaxations with the learned potential PET-MAD and D3(BJ) (114 atoms): 28 s on 8 vCPUs (AMD EPYC).", "search for the step's paths with the learned potential PET-MAD and D3(BJ) (114 atoms): 377 s on 16 vCPUs (Intel Xeon).", "r²SCAN+rVV10 relaxation in our DFT code, with the learned potential PET-MAD choosing the steps, 3 runs (112 to 114 atoms): 52 to 134 s each on 16 vCPUs (AMD EPYC, Intel Xeon).", "r²SCAN+rVV10 single point in our DFT code, with a search for lower electronic states, 6 runs (112 to 114 atoms): 153 to 291 s each on 16 vCPUs (AMD EPYC, AMD EPYC 9755, Intel Xeon).", "r²SCAN+rVV10 search for saddles and their ends in our DFT code, with the learned potential PET-MAD choosing the steps (114 atoms): 1,851 s on 16 vCPUs (AMD EPYC).", "r²SCAN+rVV10 relaxation of a molecule in our DFT code, with the learned potential PET-MAD choosing the steps (2 atoms): 14 s on 8 vCPUs (AMD EPYC).", "r²SCAN+rVV10 single point of a molecule in our DFT code, with a search for lower electronic states (2 atoms): 12 s on 8 vCPUs (AMD EPYC).", "rev-vdW-DF2 single point of a molecule in our DFT code, with a search for lower electronic states (2 atoms): 15 s on 8 vCPUs (AMD EPYC).", "RPBE single point of a molecule in our DFT code, with a search for lower electronic states (2 atoms): 10 s on 8 vCPUs (AMD EPYC).", "HSE06-D3(BJ) single point of a molecule in our DFT code, with a search for lower electronic states (2 atoms): 15 s on 8 vCPUs (AMD EPYC).", "rev-vdW-DF2 single point in our DFT code, with a search for lower electronic states (114 atoms): 286 s on 16 vCPUs (Intel Xeon).", "RPBE single point in our DFT code, with a search for lower electronic states (114 atoms): 315 s on 16 vCPUs (Intel Xeon).", "HSE06-D3(BJ) single point in our DFT code, with a search for lower electronic states (114 atoms): 26 s on one H100.", "rev-vdW-DF2 single points on 2 structures in our DFT code, with a search for lower electronic states (114 atoms): 442 s on 16 vCPUs (AMD EPYC 9755).", "RPBE single points on 2 structures in our DFT code, with a search for lower electronic states (114 atoms): 322 s on 16 vCPUs (AMD EPYC 9755).", "HSE06-D3(BJ) single points on 2 structures in our DFT code, with a search for lower electronic states (114 atoms): 54 s on one H100.", "r²SCAN+rVV10 force constants by finite differences in our DFT code, 3 runs (112 to 114 atoms): 1,056 to 1,588 s each on 16 vCPUs (Intel Xeon).", "r²SCAN+rVV10 force constants by finite differences in our DFT code (2 atoms): 35 s on 8 vCPUs (AMD EPYC 9755)."]}